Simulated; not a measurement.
{"formula": "Ba6NiAg2", "space_group": "P2_1/c", "property": "electric field gradients and quadrupole couplings", "method": {"name": "r²SCAN", "program": "our DFT code", "known_error": "In our tests on 74 crystals, none a known magnet or with a U, 83 quadrupole couplings lay typically 10% from the measured ones, but small ones can be far off, and in four salts with nearly degenerate d orbitals Fe's Mössbauer splittings were mostly 1.6 to 3 times too large."}, "notes": ["The gradients are for atoms at rest. Vzz is the tensor's principal value of largest size. A coupling is the size of eQVzz/h, for the isotope's tabulated quadrupole moment Q (Stone, IAEA, INDC(NDS)-0833, 2021). A site's number counts its element's sites in the structure's order.", "The gradient at Ni is less sure than the known error says. In our repeats of gradients over 0.3 × 10²¹ V/m² that passed our other checks, our DFT code's and VASP's sizes differed by over a quarter at 17 of 48 sites of Ni and 12 of 44 of Ir, against 4% of all others.", "The gradients are those of the magnetic state, whose order, uneven filling of the orbitals or slight distortion can give a site a gradient or an asymmetry that the structure's symmetry forbids. Where it makes a site's atoms differ, the largest is given. An NQR line leaves out the hyperfine field of that order, which would split it.", "The remaining notes are on the crystal's structure and ground state.", "r²SCAN can give a metal moments that are too large, or that the real one lacks, and can choose the wrong order."], "caution": "Some of these results are doubtful; see the notes after them.", "structure": {"cell": {"a": 7.872, "b": 8.796, "c": 13.85, "beta": 123.74}, "sites": [["Ba", "4e", 0.1103, 0.0347, 0.2456], ["Ba", "4e", 0.2295, 0.6899, 0.0651], ["Ba", "4e", 0.3823, 0.1677, 0.0628], ["Ni", "2a", 0, 0, 0], ["Ag", "4e", 0.3, 0.1134, 0.7497]], "relaxed_in": "r²SCAN", "starting_structure": "a calculated one from the Alexandria database"}, "values": {"sites": {"Ba1": {"Vzz_1e21_V_per_m2": -3.9, "asymmetry": 0.48, "Vzz_axis": "at 69° to its shortest bond (to Ni)", "isotope": "137Ba", "quadrupole_coupling_size_MHz": 22.2, "highest_NQR_line_MHz": 11.5}, "Ba2": {"Vzz_1e21_V_per_m2": 4.44, "asymmetry": 0.98, "isotope": "137Ba", "quadrupole_coupling_size_MHz": 25.3, "highest_NQR_line_MHz": 14.5}, "Ba3": {"Vzz_1e21_V_per_m2": 1.96, "asymmetry": 0.36, "Vzz_axis": "at 82° to its shortest bond (to Ni)", "isotope": "137Ba", "quadrupole_coupling_size_MHz": 11.2, "highest_NQR_line_MHz": 5.7}, "Ni": {"Vzz_1e21_V_per_m2": -1.37, "asymmetry": 0.41, "isotope": "61Ni", "quadrupole_coupling_size_MHz": 5.37, "highest_NQR_line_MHz": 2.76}, "Ag": {"Vzz_1e21_V_per_m2": 3.73, "asymmetry": 0.6}}}, "ground_state": {"method": "r²SCAN", "program": "our DFT code", "energy_above_hull_meV_per_atom": 27, "magnetic_order": "ferromagnetic", "kind_of_order_is_decided_in_this_method": false}, "notes_on_the_results": {"notes": ["At Ba1, a coarser mesh of k-points changes the gradient by 10%.", "At Ba2, a coarser mesh of k-points changes the gradient by 13%.", "At Ba3, a coarser mesh of k-points changes the gradient by 18%.", "At Ni and Ag, a coarser mesh of k-points may change the gradient by up to a quarter, or by 0.04 × 10²¹ V/m² where it is small.", "Where the asymmetry is near 1, Vzz's sign and axis say little.", "The remaining notes are on the crystal's structure and ground state.", "The magnetic order is undecided, since a rougher run with opposed spins, which are slight within the atomic spheres, ended near or below parallel spins and wasn't followed up."]}, "run_times": {"this_property": ["Our DFT code, r²SCAN single point with electric field gradients (18 atoms, 252 k-points, spin-polarised): 11 min on 32 vCPUs (Intel Xeon).", "Our DFT code, r²SCAN single point with electric field gradients (18 atoms, 120 k-points, spin-polarised): 6.5 min on 16 vCPUs (AMD EPYC).", "Together these used 7.7 vCPU-hours."]}}